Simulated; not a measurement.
{"formula": "K3CaZn2F9", "space_group": "P-3m1", "property": "band gap", "method": {"name": "HSE06, without phonons or spin–orbit coupling, but for the values that name the coupling", "program": "dft"}, "structure": {"cell": {"a": 5.872, "c": 7.26}, "sites": [["K", "1a", 0, 0, 0], ["K", "2d", "1/3", "2/3", 0.3183], ["Ca", "1b", 0, 0, 0.5], ["Zn", "2d", "1/3", "2/3", 0.8419], ["F", "3e", 0.5, 0, 0], ["F", "6i", 0.1733, 0.8267, 0.6808]], "relaxed_in": "r²SCAN", "starting_structure": "a calculated one from the Alexandria database"}, "values": {"band_gap_eV": 7.22, "gap_type": "direct", "valence_top_at": "Γ", "conduction_bottom_at": "Γ", "least_direct_gap_eV": 7.22, "band_gap_with_spin_orbit_eV": 7.22}, "ground_state": {"method": "r²SCAN", "program": "dft", "energy_above_hull_meV_per_atom": 16, "band_gap_eV": 5.53, "magnetic_order": "none"}, "notes_on_the_results": {"notes": ["The valence bands are as high at L, to within 0.01 eV.", "Spin–orbit coupling doesn't change the gap in r²SCAN on this structure, and so is taken not to change HSE06's."], "on_the_method": {"known_error": "In our tests on 19 halides to which it gave over 6 eV, HSE06 was 2 eV narrower than the measured gap on average."}}, "run_times": {"this_property": ["HSE06 single point with band energies (15 atoms, 36 k-points, bands at 3 k-points): 28 s on 16 vCPUs (Intel Xeon).", "r²SCAN+SOC single point with band energies (15 atoms, 4×4×4 k-mesh, with a search for the band edges over many further k-points): 9 s on 16 vCPUs (Intel Xeon).", "Together these used 9.9 vCPU-minutes.", "Of these, the runs added for a study of the band edges with spin–orbit coupling (methods run: r²SCAN+SOC) used 2.4 vCPU-minutes.", "A calculation may also rest on runs that weren't added for it."]}}